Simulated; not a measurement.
{"material": "amorphous SiO₂/largely crystalline HfO₂ with an oxide layer of 75% In and 25% Mg", "family": "dipole layers between amorphous silica and largely crystalline hafnia", "design": {"dopant": "Mg", "codopant": "In", "share": 75}, "added_cations_1e14_per_cm2": {"In": 5.44, "Mg": 1.81}, "method": "Learned potentials made this structure. NEP89 quenched the two films, and PET-MAD relaxed them, and then, with every mass set to 25 u, melted the middle of the stack at 5000 K, held it at 3200 K for 4.5 ps, cooled it to 1400 K in 9 ps and then to 100 K, and relaxed it. r²SCAN at 500 eV (PAW, Γ point, dipole correction) then relaxed it for up to 12 steps, towards 0.12 eV/Å. Atoms tagged 0 stayed where the potentials put them, and those tagged 2 moved as one body. The undoped stacks' and crystalline oxides' values were calculated beforehand in the DFT code, with the same PAW files. A threshold shift is the vacuum step of a blank, which is the same stack with a layer of HfO₂, less this stack's.", "check_against_measurements": "This method missed its check: for six elements, differences between mean shifts were 0.32 V off, where 0.25 was allowed and predicting no change gives 0.44. That supports a large change's direction, and not its size. The other quantities are unchecked. No measured shift was compared for In.", "limits": "There is no silicon channel, gate metal or fixed charge, and the layer was put at the interface by hand. The potentials have no explicit long-range electrostatics. PET-MAD's energies favour large dipoles more than r²SCAN's do, so it probably exaggerates differences between layers. The slab's free faces can set its gap. The melt's height is fixed by an assumed volume for each oxide, which the added thickness mostly repeats.", "note": "This is one small glass. Its step scatters from glass to glass by 0.6 to 1.2 V, depending on the layer, so only the mean of many is a prediction. A state's shares are as the DFT code divides it among the atoms, and another division would give other shares.", "zero_of_the_shifts": "The blank only adds HfO₂ to HfO₂, which should shift nothing, yet its vacuum step lies 0.26 ± 0.05 V from that of the stack with no layer, for an unknown cause. So the zero of these shifts is unsure by about that much, and those from the blank were mostly more negative than the measured ones.", "threshold_shift_of_all_cells_V": {"mean": -0.276, "standard_error": 0.065, "cells": 128, "mean_from_the_stack_with_no_layer": -0.012}, "r2SCAN": {"vacuum_step_hafnia_less_silica_eV": -0.169, "slab_gap_eV": 2.487, "highest_filled_state_shares": {"O": 0.95, "Si": 0.0, "Hf": 0.01, "Mg": 0.0, "In": 0.04}, "lowest_empty_state_shares": {"O": 0.54, "Si": 0.02, "Hf": 0.05, "Mg": 0.01, "In": 0.38}, "threshold_shift_V": -1.253, "largest_force_left_eV_per_angstrom": 0.266, "dopants": {"In": {"effective_coordination_number": 4.26, "oxygen_bond_angstrom": 2.103, "share_of_its_oxygens_on_Si": 0.52, "share_of_its_oxygens_on_Hf": 0.62}, "Mg": {"effective_coordination_number": 4.43, "oxygen_bond_angstrom": 2.012, "share_of_its_oxygens_on_Si": 0.83, "share_of_its_oxygens_on_Hf": 0.17}}, "Si_O_Si_bridges": 42, "oxygens_on_one_Si": 12, "O_O_bonds": 0}, "structure_from_the_learned_potentials": {"cell_angstrom": [10.5, 10.5, 29.0], "elements": "O O Si O O O O O O Si Si O Si Si Si O O O Si O O O Si O O O Si Si O O Si O O O Si O Si O O Si O O O O O Si O Si O Si Si O O Si Si Si O O O O O Si O O O O Si Si O O O O Hf Hf O Hf O O Hf O Hf O O Hf Hf O Hf O Hf O O O O O O Hf O O O O O Hf O Hf O O Hf Hf O O Hf O O O O O O O O O Hf O O O O Hf O O Hf Hf Hf O O Hf O Hf Hf O O O O O Hf O O O Mg O In O In O O Mg O O O In O O In In In", "tags": "1000010001111101010001000001111010010001110111011001110010010001001010101112121211112221212222111111221111212121222121221211221211112222222211221111111111111111111", "positions_angstrom": [[5.411, 4.414, 10.268], [2.27, 1.735, 8.475], [4.449, 5.534, 6.278], [8.019, 7.15, 5.285], [8.524, 3.012, 6.509], [10.15, 5.411, 10.495], [5.318, 6.712, 5.537], [0.569, 9.319, 8.725], [6.514, 10.289, 7.775], [3.006, 0.855, 9.616], [1.617, 7.638, 12.281], [5.972, 8.46, 9.898], [9.966, 9.85, 15.935], [4.041, 9.488, 13.033], [6.81, 8.898, 8.593], [9.948, 0.978, 16.32], [5.598, 1.404, 5.912], [8.342, 9.042, 9.203], [6.651, 0.181, 6.177], [6.735, 7.722, 7.483], [9.37, 0.597, 7.929], [5.233, 8.558, 12.458], [8.494, 4.187, 7.622], [1.124, 5.967, 8.4], [9.398, 8.479, 6.976], [2.342, 7.92, 7.254], [1.857, 1.486, 6.887], [9.476, 3.881, 10.263], [4.541, 1.123, 10.076], [4.957, 5.863, 14.769], [6.466, 3.972, 11.43], [7.057, 4.287, 8.322], [2.12, 1.396, 10.891], [2.818, 5.676, 6.184], [5.484, 4.293, 8.667], [1.612, 2.959, 12.954], [4.62, 2.615, 6.41], [8.17, 0.663, 5.74], [8.886, 5.684, 7.206], [6.47, 8.838, 11.424], [1.918, 6.619, 13.463], [7.82, 8.162, 11.907], [1.88, 10.378, 6.655], [2.638, 8.953, 12.435], [10.298, 2.754, 11.043], [1.276, 5.603, 10.009], [4.791, 5.529, 7.873], [1.418, 2.801, 11.388], [6.623, 10.468, 11.355], [1.972, 9.331, 7.889], [1.638, 6.504, 6.934], [8.009, 4.148, 10.892], [4.102, 9.707, 14.654], [5.701, 4.55, 14.27], [9.27, 1.555, 6.605], [6.573, 7.714, 5.863], [1.893, 6.844, 10.82], [0.367, 1.914, 6.328], [4.869, 4.063, 5.678], [4.434, 0.579, 12.646], [4.868, 2.918, 8.012], [9.285, 6.987, 6.324], [3.149, 9.836, 8.881], [6.324, 4.853, 12.749], [9.59, 3.572, 8.65], [6.321, 9.27, 5.39], [5.436, 1.052, 11.416], [9.541, 9.507, 8.232], [0.726, 9.45, 15.045], [3.066, 2.214, 6.09], [1.889, 4.14, 10.45], [0.346, 6.641, 5.932], [4.674, 4.225, 19.565], [8.252, 4.282, 19.598], [1.789, 10.4, 17.829], [3.061, 0.669, 22.178], [6.492, 3.207, 19.738], [8.311, 9.761, 21.699], [4.912, 9.685, 19.568], [6.559, 7.356, 23.712], [9.797, 1.474, 18.396], [10.359, 0.302, 19.906], [9.961, 5.623, 19.975], [6.408, 1.663, 18.332], [10.06, 5.917, 22.189], [3.057, 4.543, 23.663], [8.314, 3.252, 23.285], [4.737, 0.294, 17.91], [4.812, 8.504, 23.283], [6.213, 8.434, 18.496], [1.312, 7.033, 21.897], [4.809, 1.788, 21.892], [4.811, 7.035, 21.894], [3.058, 9.793, 23.646], [2.447, 4.303, 15.909], [6.421, 6.538, 18.01], [2.896, 7.597, 16.573], [2.969, 3.107, 19.701], [8.283, 5.613, 17.99], [9.854, 3.03, 19.823], [10.059, 7.355, 23.712], [3.061, 5.916, 22.189], [3.117, 0.445, 19.996], [1.149, 4.06, 19.608], [6.289, 0.578, 20.049], [7.998, 0.353, 18.053], [6.56, 5.919, 22.186], [3.004, 1.678, 18.121], [10.064, 2.102, 23.706], [1.095, 2.511, 18.108], [8.311, 8.507, 23.284], [4.615, 5.7, 18.035], [8.316, 4.511, 21.706], [1.315, 1.787, 21.887], [1.306, 9.758, 21.699], [7.026, 4.302, 15.257], [6.563, 9.799, 23.655], [3.365, 8.376, 19.509], [4.816, 9.76, 21.7], [10.065, 4.545, 23.663], [1.506, 9.612, 19.631], [3.061, 2.099, 23.712], [6.546, 5.744, 19.932], [10.256, 6.333, 16.168], [4.806, 4.509, 21.707], [4.81, 3.252, 23.287], [8.213, 2.846, 17.875], [6.561, 4.546, 23.657], [10.11, 6.724, 18.045], [2.798, 6.778, 18.44], [8.621, 5.703, 15.315], [1.248, 5.436, 18.144], [8.309, 7.036, 21.895], [10.063, 0.668, 22.179], [6.561, 2.105, 23.708], [1.311, 8.502, 23.284], [6.561, 0.67, 22.18], [3.063, 7.353, 23.715], [10.06, 9.797, 23.654], [8.312, 1.787, 21.892], [1.003, 7.823, 18.966], [3.056, 5.597, 20.098], [1.313, 3.251, 23.285], [1.311, 4.507, 21.704], [0.066, 8.074, 12.19], [7.307, 7.2, 16.269], [9.112, 8.498, 13.475], [8.608, 9.624, 15.013], [7.494, 9.244, 16.86], [4.848, 3.208, 14.143], [8.163, 2.443, 15.715], [4.725, 2.858, 17.937], [6.505, 1.258, 16.029], [9.153, 6.715, 11.703], [8.865, 6.484, 13.627], [6.194, 2.42, 11.746], [9.668, 8.844, 17.24], [2.958, 6.058, 15.081], [2.836, 1.376, 15.971], [9.629, 3.712, 15.095], [2.517, 9.612, 16.018], [4.661, 1.426, 15.013], [1.175, 3.151, 14.95]]}, "structure_after_r2SCAN": {"cell_angstrom": [10.5, 10.5, 29.0], "elements": "O O Si O O O O O O Si Si O Si Si Si O O O Si O O O Si O O O Si Si O O Si O O O Si O Si O O Si O O O O O Si O Si O Si Si O O Si Si Si O O O O O Si O O O O Si Si O O O O Hf Hf O Hf O O Hf O Hf O O Hf Hf O Hf O Hf O O O O O O Hf O O O O O Hf O Hf O O Hf Hf O O Hf O O O O O O O O O Hf O O O O Hf O O Hf Hf Hf O O Hf O Hf Hf O O O O O Hf O O O Mg O In O In O O Mg O O O In O O In In In", "tags": "1000010001111101010001000001111010010001110111011001110010010001001010101112121211112221212222111111221111212121222121221211221211112222222211221111111111111111111", "positions_angstrom": [[5.4, 4.419, 10.264], [2.27, 1.735, 8.475], [4.449, 5.534, 6.278], [8.019, 7.15, 5.285], [8.524, 3.012, 6.509], [10.187, 5.337, 10.45], [5.318, 6.712, 5.537], [0.569, 9.319, 8.725], [6.514, 10.289, 7.775], [2.999, 0.837, 9.617], [1.699, 7.649, 12.044], [5.955, 8.461, 9.874], [9.569, 9.543, 15.667], [3.973, 9.409, 12.856], [6.81, 8.898, 8.593], [9.602, 0.67, 15.984], [5.598, 1.404, 5.912], [8.345, 9.029, 9.194], [6.651, 0.181, 6.177], [6.735, 7.722, 7.483], [9.37, 0.597, 7.929], [5.24, 8.507, 12.41], [8.494, 4.187, 7.622], [1.124, 5.967, 8.4], [9.398, 8.479, 6.976], [2.342, 7.92, 7.254], [1.857, 1.486, 6.887], [9.45, 3.84, 10.27], [4.531, 1.14, 10.071], [4.848, 5.602, 15.07], [6.435, 3.971, 11.44], [7.057, 4.287, 8.322], [2.068, 1.304, 10.874], [2.818, 5.676, 6.184], [5.484, 4.293, 8.667], [1.526, 2.888, 12.921], [4.62, 2.615, 6.41], [8.17, 0.663, 5.74], [8.886, 5.684, 7.206], [6.484, 8.818, 11.403], [2.144, 6.927, 13.39], [7.842, 8.125, 11.805], [1.88, 10.378, 6.655], [2.663, 9.008, 11.99], [10.236, 2.669, 11.01], [1.304, 5.487, 9.966], [4.791, 5.529, 7.873], [1.359, 2.706, 11.363], [6.628, 10.451, 11.324], [1.972, 9.331, 7.889], [1.638, 6.504, 6.934], [7.986, 4.161, 10.907], [3.791, 9.52, 14.455], [5.513, 4.369, 14.245], [9.27, 1.555, 6.605], [6.573, 7.714, 5.863], [2.04, 6.676, 10.739], [0.367, 1.914, 6.328], [4.869, 4.063, 5.678], [4.43, 0.516, 12.597], [4.868, 2.918, 8.012], [9.285, 6.987, 6.324], [3.149, 9.836, 8.881], [6.183, 4.828, 12.775], [9.59, 3.572, 8.65], [6.321, 9.27, 5.39], [5.442, 1.034, 11.4], [9.541, 9.507, 8.232], [0.264, 9.106, 14.669], [3.066, 2.214, 6.09], [1.867, 4.009, 10.388], [0.346, 6.641, 5.932], [4.265, 3.768, 19.142], [7.764, 3.846, 19.172], [1.363, 9.938, 17.4], [2.586, 0.132, 21.758], [6.037, 2.67, 19.366], [7.836, 9.224, 21.279], [4.466, 9.134, 19.106], [6.084, 6.819, 23.292], [9.364, 1.059, 18.081], [9.914, -0.172, 19.516], [9.468, 5.159, 19.589], [5.978, 1.176, 17.95], [9.585, 5.38, 21.769], [2.582, 4.005, 23.242], [7.839, 2.715, 22.865], [4.272, -0.189, 17.49], [4.337, 7.967, 22.863], [5.684, 7.835, 17.87], [0.837, 6.496, 21.476], [4.334, 1.25, 21.472], [4.336, 6.498, 21.474], [2.584, 9.256, 23.226], [2.173, 4.019, 15.694], [5.931, 5.949, 17.232], [2.526, 7.233, 16.297], [2.534, 2.608, 19.307], [7.85, 5.18, 17.564], [9.422, 2.581, 19.46], [9.584, 6.818, 23.292], [2.586, 5.379, 21.769], [2.676, -0.062, 19.58], [0.72, 3.598, 19.217], [5.84, -0.004, 19.613], [7.582, -0.084, 17.63], [6.085, 5.382, 21.766], [2.572, 1.205, 17.801], [9.59, 1.565, 23.285], [0.658, 2.084, 17.691], [7.836, 7.97, 22.864], [4.086, 5.211, 17.643], [7.841, 3.974, 21.286], [0.84, 1.25, 21.467], [0.831, 9.221, 21.278], [6.824, 3.997, 15.159], [6.088, 9.262, 23.235], [2.888, 7.883, 19.153], [4.341, 9.222, 21.28], [9.59, 4.008, 23.243], [1.053, 9.134, 19.218], [2.586, 1.562, 23.292], [6.032, 5.197, 19.361], [9.999, 6.027, 15.84], [4.331, 3.972, 21.286], [4.335, 2.715, 22.867], [7.784, 2.417, 17.542], [6.086, 4.008, 23.237], [9.638, 6.299, 17.726], [2.332, 6.29, 18.08], [8.509, 5.35, 14.858], [0.744, 4.987, 17.784], [7.834, 6.498, 21.475], [9.588, 0.13, 21.759], [6.086, 1.568, 23.288], [0.836, 7.965, 22.863], [6.086, 0.133, 21.76], [2.588, 6.816, 23.295], [9.585, 9.26, 23.234], [7.837, 1.249, 21.472], [0.535, 7.341, 18.653], [2.563, 5.065, 19.698], [0.838, 2.714, 22.865], [0.836, 3.97, 21.284], [0.132, 7.98, 11.904], [7.156, 6.783, 15.758], [9.288, 8.291, 13.356], [8.235, 9.336, 14.718], [7.106, 8.77, 16.469], [4.563, 3.137, 13.939], [7.858, 2.077, 15.416], [4.287, 2.378, 17.507], [6.109, 1.017, 15.684], [9.151, 6.741, 11.41], [8.958, 6.242, 13.259], [6.207, 2.404, 11.724], [9.307, 8.51, 16.933], [2.733, 5.7, 14.841], [2.334, 1.113, 15.6], [9.371, 3.326, 14.771], [2.121, 9.156, 15.604], [4.242, 1.354, 14.85], [0.901, 2.694, 14.927]]}, "run_times": ["melt and quench of 2 cells with the learned potential PET-MAD, 64 runs (163 atoms): 2,043 to 5,865 s each on 4 vCPUs (AMD EPYC, Intel Xeon).", "r²SCAN relaxation, 128 runs (163 atoms): 87 to 713 s each on 16 vCPUs (AMD EPYC, Intel Xeon).", "HSE06 single point, 4 runs (163 atoms): 634 to 851 s each on 16 vCPUs (AMD EPYC, Intel Xeon)."]}